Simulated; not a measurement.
{"formula": "RhNpO4", "space_group": "I4_1md", "property": "electric field gradients and quadrupole couplings", "method": {"name": "r²SCAN+U (U = 1 eV on Np)", "program": "dft", "known_error": "In our tests on 74 crystals, none a known magnet or with a U, 83 quadrupole couplings lay typically 10% from the measured ones, but small ones can be far off, and in four salts with nearly degenerate d orbitals Fe's Mössbauer splittings were mostly 1.6 to 3 times too large."}, "notes": ["The gradients are for atoms at rest. Vzz is the tensor's principal value of largest size. A coupling is the size of eQVzz/h, for the isotope's tabulated quadrupole moment Q (Stone, IAEA, INDC(NDS)-0833, 2021). A site's number counts its element's sites in the structure's order.", "Spin–orbit coupling is left out, which can move the gradients at and beside Np. In our tests it moved some heavy elements' by next to nothing, and Bi's in Bi₂Se₃ by over half.", "The gradients are those of the magnetic state, whose order, uneven filling of the orbitals or slight distortion can give a site a gradient or an asymmetry that the structure's symmetry forbids. Where it makes a site's atoms differ, the largest is given. An NQR line leaves out the hyperfine field of that order, which would split it.", "The remaining notes are on the crystal's structure and ground state.", "The ground state's moments on neptunium are the spins alone, without the orbital moments that spin–orbit coupling brings. The real moments on neptunium, and their order, may be quite different, or they may vanish.", "r²SCAN+U can choose the wrong magnetic order, or give one to a crystal that really has none."], "caution": "Some of these results are doubtful; see the notes after them.", "structure": {"cell": {"a": 6.996, "c": 6.269}, "sites": [["Rh", "4a", 0, 0, 0], ["Np", "4a", 0, 0, 0.4939], ["O", "8b", 0, 0.1876, 0.7578], ["O", "8b", 0, 0.2027, 0.2464]], "relaxed_in": "r²SCAN+U (U = 1 eV on Np)", "starting_structure": "a calculated one from the Alexandria database"}, "values": {"sites": {"Rh": {"Vzz_1e21_V_per_m2": 4.15, "asymmetry": 0.56}, "Np": {"Vzz_1e21_V_per_m2": null}, "O1": {"Vzz_1e21_V_per_m2": 7.25, "asymmetry": 0.46, "Vzz_axis": "towards a neighbouring Rh", "isotope": "17O", "quadrupole_coupling_size_MHz": 4.49, "highest_NQR_line_MHz": 1.3}, "O2": {"Vzz_1e21_V_per_m2": -9.18, "asymmetry": 0.86, "Vzz_axis": "at right angles to c", "isotope": "17O", "quadrupole_coupling_size_MHz": 5.68, "highest_NQR_line_MHz": 1.54}}}, "ground_state": {"method": "r²SCAN+U", "program": "dft", "energy_above_hull_meV_per_atom": 117, "magnetic_order": "ferromagnetic"}, "notes_on_the_results": {"notes": ["In 10²¹ V/m², Vzz comes out as +41.4 (asymmetry 0.16) at Np. That isn't given as a value, since the f shell may be partly filled, and this calculation can't be relied on for which of its orbitals are filled.", "By Löwdin's projections, O1's p orbital along the axis of Vzz holds 1.50 electrons, and the two across it 1.64 each on average; O2's p orbital along the axis of Vzz holds 1.75 electrons, and the two across it 1.52 each on average. These counts move charge from anions to cations, so they compare only between sites with like neighbours, and to about 0.03 electron. In our tests such counts followed large changes of a gradient, but not always those of about 10%.", "Where the asymmetry is near 1, Vzz's sign and axis say little.", "The remaining notes are on the crystal's structure and ground state.", "The electrons with a U may settle in several states, and this is the lowest that a search found in this cell."]}, "run_times": {"this_property": ["r²SCAN+U single point with electric field gradients (12 atoms, 256 k-points, spin-polarised): 2.3 min on 4 vCPUs (Intel Xeon).", "r²SCAN+U single point (12 atoms, 256 k-points, spin-polarised): 2.2 min on 4 vCPUs (Intel Xeon).", "Together these used 18 vCPU-minutes."]}}